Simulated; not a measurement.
{"series": "Ions by the loss of OMe from La(OMe)ₙ, in the gas", "what_changes": "the number of OMe ligands, n", "about": "These values are gathered from the members' own records, and the series may have further members that aren't given here. A pair of members is compared in the methods that have both. The methods disagree on it if two put it in opposite orders, each by more than any stated margin, and it's otherwise too close to tell if one is within that margin. Signs are counted likewise. A percentage is null where the mean size is within the margin. Agreement between methods doesn't show that they're right.", "quantities": [{"quantity": "the threshold at 0 K of dissociative attachment, with the electron on what is lost, in eV", "methods_and_checks": ["A threshold is the least energy that an electron has to bring for the parts at rest, with no barrier or resonance calculated, and a negative one means that the step gives out energy. Single points in PySCF, in a triple-zeta basis with diffuse functions (quadruple zeta for CCSD(T)), on ωB97X-D3(BJ) structures, with a shared spin–orbit shift and, unless the value is vertical, zero-point energy. A member may never have been made. Each ion has the lowest form that any start reached. Other isomers weren't searched for, and may lie lower. Thresholds of attachment aren't checked against measurements."], "members": [{"member": "e⁻ + La(OMe) → La + OCH3⁻", "note": "In the reference determinant of CCSD(T), La is a mixture of spins (⟨S²⟩ is 1.19, against 0.75 for a pure doublet), which makes CCSD(T) and B2GP-PLYP-D3(BJ) less sure. One determinant may give only part of the spin–orbit lowering of the free La, so thresholds that produce it may be too high.", "ωB97M-V": 3.45, "PBE0-D3(BJ)": 3.35, "r²SCAN-D4": 3.27, "B2GP-PLYP-D3(BJ)": 3.53, "CCSD(T)": 3.51}, {"member": "e⁻ + La(OMe)2 → La(OMe) + OCH3⁻", "ωB97M-V": 3.07, "PBE0-D3(BJ)": 3.16, "r²SCAN-D4": 3.12, "B2GP-PLYP-D3(BJ)": 3.15, "CCSD(T)": 3.02}, {"member": "e⁻ + La(OMe)3 → La(OMe)2 + OCH3⁻", "ωB97M-V": 3.2, "PBE0-D3(BJ)": 3.01, "r²SCAN-D4": 2.98, "B2GP-PLYP-D3(BJ)": 3.1, "CCSD(T)": 3.11}], "agreement": {"margin": 0.05, "all methods": {"on_each_member's_sign": {"agree": 3, "disagree": 0}, "on_each_pair's_order": {"agree": 2, "disagree": 1}}, "PBE0-D3(BJ) against ωB97M-V": {"on_each_member's_sign": {"agree": 3, "disagree": 0}, "on_each_pair's_order": {"agree": 2, "disagree": 1}, "mean_difference": -0.0667, "mean_absolute_difference_as_percent_of_the_mean_size": 3.9, "mean_absolute_difference_in_changes_between_members_as_percent_of_their_mean_size": 73.7}, "r²SCAN-D4 against ωB97M-V": {"on_each_member's_sign": {"agree": 3, "disagree": 0}, "on_each_pair's_order": {"agree": 2, "disagree": 1}, "mean_difference": -0.117, "mean_absolute_difference_as_percent_of_the_mean_size": 4.6, "mean_absolute_difference_in_changes_between_members_as_percent_of_their_mean_size": 71.1}, "B2GP-PLYP-D3(BJ) against ωB97M-V": {"on_each_member's_sign": {"agree": 3, "disagree": 0}, "on_each_pair's_order": {"agree": 2, "disagree": 0, "too_close_to_tell": 1}, "mean_difference": 0.02, "mean_absolute_difference_as_percent_of_the_mean_size": 2.7, "mean_absolute_difference_in_changes_between_members_as_percent_of_their_mean_size": 47.4}, "CCSD(T) against ωB97M-V": {"on_each_member's_sign": {"agree": 3, "disagree": 0}, "on_each_pair's_order": {"agree": 3, "disagree": 0}, "mean_difference": -0.0267, "mean_absolute_difference_as_percent_of_the_mean_size": 2.1, "mean_absolute_difference_in_changes_between_members_as_percent_of_their_mean_size": 39.5}}}, {"quantity": "the threshold at 0 K of dissociative ionisation, in eV", "methods_and_checks": ["A threshold is the least energy that an electron has to bring for the parts at rest, with no barrier or resonance calculated, and a negative one means that the step gives out energy. Single points in PySCF, in a triple-zeta basis with diffuse functions (quadruple zeta for CCSD(T)), on ωB97X-D3(BJ) structures, with a shared spin–orbit shift and, unless the value is vertical, zero-point energy. A member may never have been made. Each ion has the lowest form that any start reached. Other isomers weren't searched for, and may lie lower. The check that follows covers only the members that are marked as within it. On 16 measured thresholds of dissociative ionisation (of halomethanes, three hydrides and three carbonyls), ωB97M-V is off by a mean of 0.25 eV (2.1%), which passes the limit of 3% that was set beforehand, as do its trends."], "members": [{"member": "e⁻ + La(OMe) → La⁺ + OCH3 + 2 e⁻", "note": "One determinant may give only part of the spin–orbit lowering of the free La⁺, so thresholds that produce it may be too high.", "ωB97M-V": 10.41, "PBE0-D3(BJ)": 10.22, "r²SCAN-D4": 10.19, "B2GP-PLYP-D3(BJ)": 10.62, "CCSD(T)": 10.72}, {"member": "e⁻ + La(OMe)2 → La(OMe)⁺ + OCH3 + 2 e⁻", "ωB97M-V": 9.81, "PBE0-D3(BJ)": 9.77, "r²SCAN-D4": 9.74, "B2GP-PLYP-D3(BJ)": 10.03, "CCSD(T)": 10.03}, {"member": "e⁻ + La(OMe)3 → La(OMe)2⁺ + OCH3 + 2 e⁻", "ωB97M-V": 9.37, "PBE0-D3(BJ)": 9.21, "r²SCAN-D4": 9.15, "B2GP-PLYP-D3(BJ)": 9.41, "CCSD(T)": 9.44}], "agreement": {"margin": 0.05, "all methods": {"on_each_member's_sign": {"agree": 3, "disagree": 0}, "on_each_pair's_order": {"agree": 3, "disagree": 0}}, "PBE0-D3(BJ) against ωB97M-V": {"on_each_member's_sign": {"agree": 3, "disagree": 0}, "on_each_pair's_order": {"agree": 3, "disagree": 0}, "mean_difference": -0.13, "mean_absolute_difference_as_percent_of_the_mean_size": 1.3, "mean_absolute_difference_in_changes_between_members_as_percent_of_their_mean_size": 14.4}, "r²SCAN-D4 against ωB97M-V": {"on_each_member's_sign": {"agree": 3, "disagree": 0}, "on_each_pair's_order": {"agree": 3, "disagree": 0}, "mean_difference": -0.17, "mean_absolute_difference_as_percent_of_the_mean_size": 1.7, "mean_absolute_difference_in_changes_between_members_as_percent_of_their_mean_size": 14.4}, "B2GP-PLYP-D3(BJ) against ωB97M-V": {"on_each_member's_sign": {"agree": 3, "disagree": 0}, "on_each_pair's_order": {"agree": 3, "disagree": 0}, "mean_difference": 0.157, "mean_absolute_difference_as_percent_of_the_mean_size": 1.6, "mean_absolute_difference_in_changes_between_members_as_percent_of_their_mean_size": 17.3}, "CCSD(T) against ωB97M-V": {"on_each_member's_sign": {"agree": 3, "disagree": 0}, "on_each_pair's_order": {"agree": 3, "disagree": 0}, "mean_difference": 0.2, "mean_absolute_difference_as_percent_of_the_mean_size": 2.0, "mean_absolute_difference_in_changes_between_members_as_percent_of_their_mean_size": 23.1}}}, {"quantity": "the threshold at 0 K of dissociative attachment, with the electron on what remains, in eV", "methods_and_checks": ["A threshold is the least energy that an electron has to bring for the parts at rest, with no barrier or resonance calculated, and a negative one means that the step gives out energy. Single points in PySCF, in a triple-zeta basis with diffuse functions (quadruple zeta for CCSD(T)), on ωB97X-D3(BJ) structures, with a shared spin–orbit shift and, unless the value is vertical, zero-point energy. A member may never have been made. Each ion has the lowest form that any start reached. Other isomers weren't searched for, and may lie lower. Thresholds of attachment aren't checked against measurements."], "members": [{"member": "e⁻ + La(OMe) → La⁻ + OCH3", "note": "One determinant may give only part of the spin–orbit lowering of the free La⁻, so thresholds that produce it may be too high.", "ωB97M-V": 4.7, "PBE0-D3(BJ)": 4.31, "r²SCAN-D4": 4.25, "B2GP-PLYP-D3(BJ)": 4.74, "CCSD(T)": 4.65}, {"member": "e⁻ + La(OMe)2 → La(OMe)⁻ + OCH3", "note": "In the reference determinant of B2GP-PLYP-D3(BJ), La(OMe)⁻ is a mixture of spins (⟨S²⟩ is 0.94, against 0.75 for a pure doublet), which makes B2GP-PLYP-D3(BJ) less sure.", "ωB97M-V": 4.21, "PBE0-D3(BJ)": 4.05, "r²SCAN-D4": 4.0, "B2GP-PLYP-D3(BJ)": 4.34, "CCSD(T)": 4.14}, {"member": "e⁻ + La(OMe)3 → La(OMe)2⁻ + OCH3", "ωB97M-V": 4.03, "PBE0-D3(BJ)": 3.83, "r²SCAN-D4": 3.92, "B2GP-PLYP-D3(BJ)": 3.98, "CCSD(T)": 3.86}], "agreement": {"margin": 0.05, "all methods": {"on_each_member's_sign": {"agree": 3, "disagree": 0}, "on_each_pair's_order": {"agree": 3, "disagree": 0}}, "PBE0-D3(BJ) against ωB97M-V": {"on_each_member's_sign": {"agree": 3, "disagree": 0}, "on_each_pair's_order": {"agree": 3, "disagree": 0}, "mean_difference": -0.25, "mean_absolute_difference_as_percent_of_the_mean_size": 5.8, "mean_absolute_difference_in_changes_between_members_as_percent_of_their_mean_size": 34.3}, "r²SCAN-D4 against ωB97M-V": {"on_each_member's_sign": {"agree": 3, "disagree": 0}, "on_each_pair's_order": {"agree": 3, "disagree": 0}, "mean_difference": -0.257, "mean_absolute_difference_as_percent_of_the_mean_size": 6.0, "mean_absolute_difference_in_changes_between_members_as_percent_of_their_mean_size": 50.7}, "B2GP-PLYP-D3(BJ) against ωB97M-V": {"on_each_member's_sign": {"agree": 3, "disagree": 0}, "on_each_pair's_order": {"agree": 3, "disagree": 0}, "mean_difference": 0.04, "mean_absolute_difference_as_percent_of_the_mean_size": 1.7, "mean_absolute_difference_in_changes_between_members_as_percent_of_their_mean_size": 26.9}, "CCSD(T) against ωB97M-V": {"on_each_member's_sign": {"agree": 3, "disagree": 0}, "on_each_pair's_order": {"agree": 3, "disagree": 0}, "mean_difference": -0.0967, "mean_absolute_difference_as_percent_of_the_mean_size": 2.2, "mean_absolute_difference_in_changes_between_members_as_percent_of_their_mean_size": 17.9}}}]}